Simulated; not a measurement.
{"material": "amorphous Ta₇₄Zr₂₆ oxide", "nominal_atomic_percent": {"O": 70.33, "Ta": 21.96, "Zr": 7.72}, "how_its_cells_were_made": "The learned potential PET-MAD-S 1.6 cooled 6 melts of about 100 atoms (starting temperature 4100 to 4500 K) at 91 to 99 K/ps, with its pressure corrected to DFT's, to 45% of their starting temperature, and then to 300 K in a few ps. VASP, in r²SCAN+rVV10 without spin, then relaxed each glass's atoms and volume at 0 K. Springs kept the hot anions from pairing. So fast a quench leaves more disorder than a real glass has, and the composition may really crystallise or unmix.", "cell": "Number 2 of 6. One cell's values scatter about the glass's.", "atoms_in_the_cell": {"O": 71, "Ta": 22, "Zr": 8}, "structure": {"method": "A learned potential's quench, last relaxed in r²SCAN+rVV10 by our DFT code.", "cubic_cell_side_angstrom": 10.958, "positions_angstrom": {"O": [[9.7, 1.8, 2.46], [4.88, 2.46, 0.2], [5.16, 7.6, 7.55], [1.79, 3.03, 0.78], [10.9, 4.88, 1.6], [1.45, 2.76, 7.59], [7.92, 8.24, 3.57], [0.72, 4.32, 9.64], [3.43, 0.17, 1.43], [6.58, 7.46, 1.26], [3.8, 3.72, 2.38], [9.28, 3.93, 8.89], [8.11, 0.96, 10.83], [1.01, 0.47, 0.34], [5.34, 4.49, 5.02], [8.04, 6.77, 8.74], [5.78, 7.68, 5.0], [7.74, 2.97, 4.44], [7.79, 5.13, 10.64], [10.83, 9.99, 2.73], [0.16, 3.65, 3.87], [8.03, 0.47, 4.81], [0.36, 6.36, 7.99], [8.96, 8.59, 0.73], [3.17, 6.35, 7.94], [5.78, 5.24, 8.81], [4.06, 4.03, 7.24], [0.78, 7.4, 5.43], [10.48, 7.2, 2.8], [8.37, 1.14, 7.92], [5.87, 10.53, 0.78], [4.86, 8.8, 2.83], [7.35, 3.01, 1.68], [1.33, 1.53, 2.76], [3.12, 3.79, 9.59], [1.76, 8.4, 8.7], [5.27, 5.01, 0.49], [2.78, 10.45, 3.69], [9.09, 5.59, 5.01], [3.77, 9.67, 10.07], [3.07, 1.25, 9.45], [7.06, 5.57, 3.31], [10.1, 2.94, 0.18], [1.31, 0.95, 5.28], [8.14, 10.45, 2.09], [6.77, 5.8, 6.61], [9.68, 8.53, 7.31], [9.94, 2.29, 6.02], [7.06, 3.05, 9.38], [4.98, 10.53, 4.93], [2.51, 5.73, 0.7], [4.34, 7.23, 10.17], [8.84, 9.93, 9.48], [3.45, 6.1, 5.39], [1.95, 8.29, 2.06], [0.79, 4.71, 6.12], [10.68, 1.32, 9.07], [7.02, 9.54, 7.02], [3.35, 8.68, 5.43], [3.46, 1.15, 6.6], [4.48, 6.34, 3.05], [6.12, 1.84, 6.62], [5.59, 0.73, 9.13], [5.78, 1.13, 2.96], [1.91, 5.88, 3.34], [0.01, 6.83, 10.94], [6.75, 8.75, 9.87], [4.01, 9.78, 7.44], [2.6, 3.35, 4.87], [7.86, 3.73, 6.79], [1.29, 9.79, 6.66]], "Ta": [[9.02, 1.99, 9.46], [0.14, 2.9, 2.07], [8.08, 8.72, 8.33], [4.63, 10.67, 2.89], [5.35, 9.11, 6.15], [7.41, 4.75, 5.01], [3.6, 8.26, 8.75], [7.57, 4.86, 8.34], [7.97, 1.75, 6.17], [3.43, 4.1, 0.47], [0.52, 8.04, 7.2], [2.67, 10.62, 5.76], [4.74, 5.72, 6.79], [6.48, 3.55, 0.21], [4.43, 0.37, 10.51], [9.37, 8.79, 2.51], [6.26, 7.25, 3.08], [7.68, 10.08, 0.2], [0.77, 2.68, 5.76], [3.66, 4.56, 4.03], [1.46, 10.83, 2.0], [1.04, 6.66, 1.5]], "Zr": [[3.1, 7.66, 3.76], [4.56, 2.08, 7.85], [1.33, 2.22, 9.83], [6.21, 6.76, 10.38], [7.81, 1.39, 2.99], [10.06, 4.98, 10.59], [0.06, 5.7, 4.52], [1.76, 4.84, 8.0]]}}, "density": {"method": "The volume that VASP's r²SCAN+rVV10 gave after the learned potential's quench.", "known_error": "It was 4% from the measured density (root mean square) in 45 oxide glasses and dense films.", "g_per_cm3": 7.38}, "thermal_conductivity": {"method": "Calculated by the harmonic theory of Allen and Feldman, in r²SCAN+rVV10 without spin, by our plane-wave PAW DFT code. That relaxed the cell's atoms again at its volume, to 0.003 eV/Å, and found its force constants by perturbation theory, at 500 eV and Γ. They were interpolated to 4×4×4 wavevectors, with the long-ranged forces of the Born charges. A mode's diffusivity sums its couplings to the others by the heat flux, and we gave that sum's delta function a Gaussian's standard deviation of 1.1 meV, which is four spacings of the lower half of the modes. The modes have Bose–Einstein statistics, and the structure is frozen at every temperature. Anharmonicity, the long free paths of sound waves, any electrons' heat and a film's interfaces are left out.", "known_error": "It usually reads low, and it failed its check on films. For about 55 bulk oxide glasses at room temperature, it gave a median 0.8 of the measured value, and 0.65 to 1.1 for eight in ten. About a quarter of those were measured as diffusivities, which we multiplied by our own heat capacities. For 19 oxide and nitride films the median was 0.8 too, but that range was 0.5 to 1.6, and it predicted the changes between one laboratory's films no better than assuming none. In–Zn and In–Ga–Zn oxides read 0.45 to 0.75, and no oxide of Hf or Zr could be checked. Other temperatures are nearly unchecked, and the cold values can be much lower still, as Si₃N₄'s was at 100 K.", "cautions": ["Some of these results are doubtful; see the notes after them."], "at_300_k_w_per_m_k": 0.738, "along_x_y_and_z_at_300_k_w_per_m_k": [0.773, 0.708, 0.735], "by_temperature_w_per_m_k": {"100 K": 0.368, "150 K": 0.504, "200 K": 0.607, "250 K": 0.682, "300 K": 0.738, "400 K": 0.812, "500 K": 0.854, "600 K": 0.88}, "notes_on_the_results": {"cautions": ["In this cell, some interpolated modes away from Γ are imaginary, and are left out."]}}, "dielectric_response": {"method": "Perturbation theory in r²SCAN+rVV10 by our DFT code, on a shifted 2×2×2 mesh, with the ions' part from the harmonic modes at Γ. One soft mode can dominate that part in a cell.", "known_error": "These weren't themselves checked against measurements. In 356 oxide cells both constants were a median 2% above those of a method in VASP, whose static constant erred by about 25% against measured oxides. That one was 1.6 to 1.8 times too high for five of nine films with much La or Zr, and only 0.4 to 0.6 of the four highest measured constants, those of Nb₂O₅, SrTa₂O₆, LaLuO₃ and a bismuth borate.", "electronic_dielectric_constant": 4.52, "static_dielectric_constant": 23.1, "mean_born_charges_e": {"O": -2.51, "Ta": 6.12, "Zr": 5.45}}, "run_times": ["r²SCAN+rVV10 relaxation, perturbation theory with a field and Allen–Feldman sums in our DFT code (101 atoms): 550 s on 16 vCPUs (AMD EPYC)."]}